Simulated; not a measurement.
{"formula": "Zr4InAlN2", "space_group": "P-6m2", "property": "relaxed structure and formation energy", "method": {"name": "r²SCAN", "program": "dft", "known_error": "On compounds other than oxides and halides in our tests, it missed measured formation enthalpies by 0.06 eV per atom and volumes by 1.6% on average. Its competing phases and elements may have used any of our builds. Put on one zero, their energies agreed within 0.13 meV per atom in nine of ten, but about one magnetic run in fifty ended in another state."}, "notes": ["A learned potential took the relaxation's first steps, and DFT finished it. No distortion of lower symmetry was looked for, except any that an order of spins or orbitals brings, so the crystal may be unstable against one.", "The hull is built from a list of measured and predicted phases of these elements, in the same method. Most of those were relaxed by a learned potential and then loosely by DFT, which in a few left the potential's cell as it was.", "In our tests the cohesive energies of 22 transition metals missed by 0.4 eV per atom on average, and a compound carries its elements' errors in proportion.", "The states at the Fermi level are averaged over about 0.1 eV.", "A label such as Zr1 counts that element's sites, in the structure's order.", "Our list of phases has no other structure of this formula, so none was compared."], "values": {"formation_energy_eV_per_atom": -1.211, "energy_above_hull_meV_per_atom": 31, "cohesive_energy_eV_per_atom": 6.0, "band_gap_eV": 0.0, "states_at_fermi_level_per_eV_per_atom": 0.36, "unenhanced_sommerfeld_coefficient_mJ_per_K2_per_mol_of_atoms": 0.86, "density_g_per_cm3": 6.55, "volume_Å3_per_atom": 16.94, "magnetic_order": "none", "dimensions_of_bonding": 3, "is_polar": false, "nearest_neighbours_Å": {"Zr–N": 2.27, "Zr–Al": 2.98, "Zr–In": 3.12}, "neighbours": {"Zr1": "3 N at 2.28 Å, 3 Al at 2.98 Å and 9 Zr (3 at 3.15 and 6 at 3.27 Å)", "Zr2": "3 N at 2.27 Å, 3 In at 3.12 Å and 9 Zr (3 at 3.15 and 6 at 3.27 Å)", "In": "6 Zr at 3.12 Å and 6 In at 3.27 Å [anticuboctahedron]", "Al": "6 Zr at 2.98 Å and 6 Al at 3.27 Å [anticuboctahedron]", "N": "6 Zr (3 at 2.27 and 3 at 2.28 Å) [NZr₆ octahedron]"}, "lowest_mixture_of_other_formulas": [{"formula": "Zr2InN", "space_group": "P6_3/mmc", "share_of_atoms": 0.333, "formation_energy_eV_per_atom": -1.223, "structure_is_from": "the Materials Project"}, {"formula": "InZr4N3", "space_group": "P6_3/mmc", "share_of_atoms": 0.333, "formation_energy_eV_per_atom": -1.591, "structure_is_from": "OQMD"}, {"formula": "Zr3AlN", "space_group": "Cmcm", "share_of_atoms": 0.208, "formation_energy_eV_per_atom": -1.095, "structure_is_from": "the Materials Project"}, {"formula": "ZrAl2", "space_group": "P6_3/mmc", "share_of_atoms": 0.125, "formation_energy_eV_per_atom": -0.607, "structure_is_from": "the Materials Project"}], "energy_above_that_mixture_meV_per_atom": 31}, "structure": {"cell": {"a": 3.27, "c": 14.639}, "sites": [["Zr", "2g", 0, 0, 0.3424], ["Zr", "2h", "1/3", "2/3", 0.1698], ["In", "1a", 0, 0, 0], ["Al", "1d", "1/3", "2/3", 0.5], ["N", "2i", "2/3", "1/3", 0.2553]], "relaxed_in": "r²SCAN", "before_relaxation": {"source": "a calculated one from the Open Quantum Materials Database", "space_group": "P-6m2", "cell": {"a": 3.281, "c": 14.622}, "sites": [["Zr", "2g", 0, 0, 0.3428], ["Zr", "2h", "1/3", "2/3", 0.1695], ["In", "1a", 0, 0, 0], ["Al", "1d", "1/3", "2/3", 0.5], ["N", "2i", "2/3", "1/3", 0.2554]]}}, "notes_on_the_results": {"notes": ["Through its 3 N, each Zr shares edges with 3 Zr, and corners with 9 Zr (Zr–N–Zr 92 to 180°). That count leaves out In and Al.", "The formation energy is relative to ω-Zr (lower in r²SCAN than its usual form), tetragonal In, fcc Al and N₂ molecules.", "No lower state came from starting with parallel spins."]}, "run_times": {"relaxation_and_ground_state": ["The learned potential PET-MAD, first guess at the structure, which DFT may not use (8 atoms): 13 s on 4 vCPUs (AMD EPYC).", "r²SCAN single point, 5 runs (8 atoms): from 8 s (363 k-points, light settings) to 17 s (900 k-points) on 4 vCPUs (AMD EPYC), summing to 63 s.", "r²SCAN relaxation (8 atoms, 363 k-points, 5 steps): 14 s on 4 vCPUs (AMD EPYC).", "r²SCAN single point with band energies (8 atoms, 432 k-points, bands at 150 k-points): 20 s on 4 vCPUs (AMD EPYC).", "Together these used 7.3 vCPU-minutes."]}}